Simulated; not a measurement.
{"formula": "(O2)BiF6", "space_group": "P-1", "property": "orbital make-up of the electronic states", "method": {"name": "r²SCAN+rVV10, with Löwdin's projections of the states", "program": "our DFT code", "known_error": "In our tests on 61 crystals, our DFT code and VASP agreed within 0.05 eV on a centre and 1 point on a share nine times in ten, but another choice of orbitals often changes a share by 10 to 60% of itself, and typically moves a centre by 0.1 eV, or by 0.3 for an early metal's d and 0.7 for a metal's p."}, "notes": ["Our DFT code projects the states on free atoms' orbitals, made orthogonal by Löwdin's method, and our own script averages over energy, so counts and shares are approximate.", "A shell's centre is the mean energy of the middle 80% of its filled states, over all its element's atoms, and its marks are the means around their 10% and 90% points. Its count includes its share of the bonds, so a formally empty shell has one too.", "What a shell has below the lowest energy that is counted, as in the 2s bands of N, O and F, is left out, so its count can be short.", "Energies are from the valence-band top, and states are counted down to −12 eV, or −17 for Bi 6s. A shell may have gaps between its marks, so its centre is a mean and needn't be a level. Weight in a distant band can pull a mark far out, and the centre too.", "The shares of the highest filled and the lowest empty state are means over any states that are degenerate with them. Those within 0.3 eV can differ, since a flatter band nearby can outweigh that state.", "The rest of the states lies in shells that aren't named, such as most elements' outer s, or in no orbital, as between the atoms.", "These states are calculated without spin–orbit coupling, which would split Bi 6p.", "The remaining notes are on the crystal's structure and ground state.", "r²SCAN+rVV10 can choose the wrong magnetic order, or give one to a crystal that really has none."], "caution": "The crystal's structure or ground state is in some doubt; see the notes after the results.", "structure": {"cell": {"a": 5.064, "b": 6.444, "c": 7.522, "alpha": 88.91, "beta": 95.77, "gamma": 83.37}, "sites": [["Bi", "2i", 0.3233, 0.277, 0.1983], ["O", "2i", 0.0395, 0.2036, 0.6019], ["O", "2i", 0.2576, 0.174, 0.658], ["F", "2i", 0.0099, 0.3883, 0.3317], ["F", "2i", 0.1109, 0.2958, 0.9616], ["F", "2i", 0.214, -0.007, 0.25], ["F", "2i", 0.4352, 0.5597, 0.1746], ["F", "2i", 0.3419, 0.8746, 0.8786], ["F", "2i", 0.4834, 0.7493, 0.5484]], "relaxed_in": "r²SCAN+rVV10", "starting_structure": "a calculated one from the Alexandria database"}, "values": {"filled_shells": {"Bi 6s": {"electrons_per_atom": 0.9, "centre_eV": -7.75, "lower_mark_eV": -8.2, "upper_mark_eV": -7.3}, "Bi 6p": {"electrons_per_atom": 0.8, "centre_eV": -3.3, "lower_mark_eV": -3.5, "upper_mark_eV": -2.3}, "O 2p": {"electrons_per_atom": 3.3, "centre_eV": -6.64, "lower_mark_eV": -8.6, "upper_mark_eV": -0.5}, "F 2p": {"electrons_per_atom": 5.5, "centre_eV": -1.4, "lower_mark_eV": -3.5, "upper_mark_eV": -0.6}}, "shares_within_0.3_eV_of_the_valence_band_top_percent": {"O 2p": 75, "F 2p": 25}, "shares_within_0.3_eV_of_the_conduction_band_bottom_percent": {"O 2p": 80, "F 2p": 19, "the rest": 1}, "shares_of_the_highest_filled_state_percent": {"O 2p": 71, "F 2p": 29}, "shares_of_the_lowest_empty_state_percent": {"O 2p": 79, "F 2p": 19, "the rest": 1}}, "ground_state": {"method": "r²SCAN+rVV10", "program": "our DFT code", "energy_above_hull_meV_per_atom": 0, "magnetic_order": "antiferromagnetic", "kind_of_order_is_decided_in_this_method": false}, "notes_on_the_results": {"notes": ["The remaining notes are on the crystal's structure and ground state.", "The crystal's relaxation moved far from the starting structure.", "Started from a learned potential's guess instead, DFT relaxes the crystal into another form, with space group P-1 and 14.21 Å³ per atom, which is 4 meV per atom lower.", "Where a spin is spread over several atoms, as here, the gap in r²SCAN+rVV10 was typically about half of HSE06's in our tests."]}, "run_times": {"this_property": ["Our DFT code, r²SCAN+rVV10 single point with density of states (18 atoms, 80 k-points, 792-point k-mesh for the density of states, spin-polarised): 4.0 min on 16 vCPUs (AMD EPYC)."]}}